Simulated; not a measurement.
{"formula": "Ba4PtSBr2", "space_group": "P2/m", "property": "orbital make-up of the electronic states", "method": {"name": "r²SCAN+rVV10, with Löwdin's projections of the states", "program": "our DFT code", "known_error": "In our tests on 61 crystals, our DFT code and VASP agreed within 0.05 eV on a centre and 1 point on a share nine times in ten, but another choice of orbitals often changes a share by 10 to 60% of itself, and typically moves a centre by 0.1 eV, or by 0.3 for an early metal's d and 0.7 for a metal's p."}, "notes": ["Our DFT code projects the states on free atoms' orbitals, made orthogonal by Löwdin's method, and our own script averages over energy, so counts and shares are approximate.", "A shell's centre is the mean energy of the middle 80% of its filled states, over all its element's atoms, and its marks are the means around their 10% and 90% points. Its count includes its share of the bonds, so a formally empty shell has one too.", "Energies are from the Fermi level, and states are counted down to −12 eV, or −17 for Ba 5p, S 3p and Br 4p. A shell may have gaps between its marks, so its centre is a mean and needn't be a level. Weight in a distant band can pull a mark far out, and the centre too.", "Densities of states are of both spins, and are converged to about 5%, except beside narrow peaks and in dips. Those at the Fermi level are averaged over about 0.1 eV, so beside a steep edge they take in its tail.", "The rest of the states lies in shells that aren't named, such as most elements' outer s, or in no orbital, as between the atoms. Most metals' empty p shells aren't projected on, so their neighbours' counts and shares take in part of that weight.", "The empty d shell of Ba is projected on for the shares, and not for the counts.", "The d shell of Ba is wide enough to take in part of the neighbours' states, so its weight at the Fermi level can be too high.", "These states are calculated without spin–orbit coupling, which would split Ba 5p, Br 4p and Pt 5d."], "caution": "The crystal's structure or ground state is in some doubt; see the notes after the results.", "structure": {"cell": {"a": 8.07, "b": 4.475, "c": 8.29, "beta": 108.5}, "sites": [["Ba", "2m", 0.2592, 0, 0.7793], ["Ba", "2n", 0.2276, 0.5, 0.2111], ["Pt", "1a", 0, 0, 0], ["S", "1e", 0.5, 0.5, 0], ["Br", "1f", 0, 0.5, 0.5], ["Br", "1g", 0.5, 0, 0.5]], "relaxed_in": "r²SCAN+rVV10", "starting_structure": "a calculated one from the Alexandria database"}, "values": {"filled_shells": {"Ba 5p": {"electrons_per_atom": 6.0, "centre_eV": -14.59, "lower_mark_eV": -15.1, "upper_mark_eV": -14.1}, "Pt 5d": {"electrons_per_atom": 9.5, "centre_eV": -3.15, "lower_mark_eV": -3.4, "upper_mark_eV": -3.0}, "S 3p": {"electrons_per_atom": 5.4, "centre_eV": -3.95, "lower_mark_eV": -4.3, "upper_mark_eV": -3.8}, "Br 4p": {"electrons_per_atom": 5.8, "centre_eV": -5.92, "lower_mark_eV": -6.2, "upper_mark_eV": -5.6}}, "states_at_the_fermi_level_per_eV_per_atom": 0.38, "mean_states_per_eV_per_atom_in_ranges_from_the_fermi_level": {"−1.5 to 0 eV": 0.17, "−0.3 to 0 eV": 0.53, "0 to 0.3 eV": 0.59, "0 to 1.5 eV": 0.71}, "shares_at_the_fermi_level_percent": {"Ba 5d": 76, "Br 4p": 2, "Pt 5d": 2, "S 3p": 1, "the rest": 19}, "states_at_the_fermi_level_per_eV_per_atom_of_its_element": {"Ba 5d": 0.57, "Pt 5d": 0.05, "S 3p": 0.041, "Br 4p": 0.03}}, "ground_state": {"method": "r²SCAN+rVV10", "program": "our DFT code", "energy_above_hull_meV_per_atom": 31, "magnetic_order": "ferromagnetic", "kind_of_order_is_decided_in_this_method": false}, "notes_on_the_results": {"notes": ["Within 1.5 eV of the Fermi level the density of states, per eV and atom and averaged over about 0.1 eV, is highest (0.89) at +0.30 eV. Unaveraged, it is under 0.002, as in a gap or a very light band, from about −2.73 to −0.83 eV.", "The remaining notes are on the crystal's structure and ground state.", "The magnetic order is undecided, since the lowest states are too close to rank with confidence. DFT often gives a metal weak moments that the real one lacks, so this one's may not be real."]}, "run_times": {"this_property": ["Our DFT code, r²SCAN+rVV10 single point with density of states, 4 runs (8 atoms, 1,215-point k-mesh for the density of states, spin-polarised): from 2.5 min (200 k-points) to 4.5 min (588 k-points) on 16 vCPUs (Intel Xeon), summing to 14 min.", "Of these, the runs added for the analysis of the shells (methods run: r²SCAN+rVV10) used 2.0 vCPU-hours.", "Of these, the runs added for the analysis of the Fermi level (methods run: r²SCAN+rVV10) used 98 vCPU-minutes.", "A calculation may also rest on runs that weren't added for it."]}}